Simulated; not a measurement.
{"series": "The Lu vacancy on LuSi (CrB type)", "what_changes": "the face", "about": "These values are gathered from the members' own records, and the series may have further members that aren't given here. A pair of members is compared in the methods that have both. The methods disagree on it if two put it in opposite orders, each by more than any stated margin, and it's otherwise too close to tell if one is within that margin. Signs are counted likewise. A percentage is null where the mean size is within the margin. Agreement between methods doesn't show that they're right.", "quantities": [{"quantity": "its migration barrier in the easiest direction, in eV", "methods_and_checks": ["Plane-wave DFT, on the structures of each member's meta-GGA, which began from a learned potential's search. PBEsol and RPBE are single points. A migration barrier is the highest saddle of the lowest route found on which the defect advances without end, over the lowest form that has the same atoms, which needn't lie on that route. The faces are bare and relaxed, and are ideal cuts unless a note says otherwise. A plane's energy here is the mean of an ideal cut's two sides, so a single face of another plane can be lower. This method missed its lab check. The main method differed from 11 measured barriers of a metal's own adatom, on faces of Al, Cu, Ir, Rh and W, by 22% on average (9 too high), and gave no value for 1 more. Our limit for passing is 20%. Vacancies, formation energies and compounds' faces are unchecked."], "members": [{"member": "(001)", "note": "Its cell has 60 sites. In r²SCAN the Si adatom on (001) forms for under 0.15 eV, so in equilibrium this face wouldn't stay as it was cut.", "r²SCAN": 1.74, "PBEsol": 1.66, "RPBE": 1.59}, {"member": "(010)", "note": "Its cell has 64 sites. The search found other magnetic states, lower by up to 0.15 eV in r²SCAN. Their energies are used, but their structures weren't relaxed again. r²SCAN tends to overstate metals' magnetism. In r²SCAN the Si adatom on (010) forms for under 0.15 eV, so in equilibrium this face wouldn't stay as it was cut.", "r²SCAN": 2.82, "PBEsol": 2.92, "RPBE": 2.57}, {"member": "(110)"}]}, {"quantity": "its activation energy in the easiest direction, with its effective formation from the bulk at the exact composition, in eV", "methods_and_checks": ["Plane-wave DFT, on the structures of each member's meta-GGA, which began from a learned potential's search. PBEsol and RPBE are single points. A migration barrier is the highest saddle of the lowest route found on which the defect advances without end, over the lowest form that has the same atoms, which needn't lie on that route. The faces are bare and relaxed, and are ideal cuts unless a note says otherwise. A plane's energy here is the mean of an ideal cut's two sides, so a single face of another plane can be lower. This method missed its lab check. The main method differed from 11 measured barriers of a metal's own adatom, on faces of Al, Cu, Ir, Rh and W, by 22% on average (9 too high), and gave no value for 1 more. Our limit for passing is 20%. Vacancies, formation energies and compounds' faces are unchecked."], "members": [{"member": "(001)", "note": "Its cell has 60 sites. In r²SCAN the Si adatom on (001) forms for under 0.15 eV, so in equilibrium this face wouldn't stay as it was cut.", "r²SCAN": 2.79, "PBEsol": 2.72, "RPBE": 2.44}, {"member": "(010)", "note": "Its cell has 64 sites. The search found other magnetic states, lower by up to 0.15 eV in r²SCAN. Their energies are used, but their structures weren't relaxed again. r²SCAN tends to overstate metals' magnetism. In r²SCAN the Si adatom on (010) forms for under 0.15 eV, so in equilibrium this face wouldn't stay as it was cut.", "r²SCAN": 3.27, "PBEsol": 3.47, "RPBE": 2.9}, {"member": "(110)"}]}]}